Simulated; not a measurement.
{"property": "XPS core-level shifts at a defect", "host": "4H-SiC", "formula": "SiC", "space_group": "P6_3mc", "defect": "Al on a site of Si next to Si on a site of C", "symbol": "Al_Si–Si_C(+1)", "charge": 1, "series": ["Core-level shifts of Al in 4H-SiC", "Core-level shifts of the host's atoms around a guest on a site of Si next to Si on a site of C in 4H-SiC"], "method": "Every value is calculated by DFT, and not measured, in the plane-wave PAW program VASP 6.6.1. The cell has 160 sites, on a lattice from r²SCAN in our DFT code, with one mean-value k-point, a cutoff of 410 eV and the PAW files Al_GW, C and Si_GW. The start is the lowest state of this charge in an earlier search of many sites, shapes and spins, in r²SCAN and HSE06. Its relaxation is in the meta-GGA r²SCAN, as a closed shell. That state's bonds, charges and core levels are used to choose at most three atoms, within 5.5 Å of the defect. On that structure, r²SCAN, the screened hybrid HSE06 and the GGA PBEsol give each one's binding energy as the difference of two total energies (ΔSCF), without and with a whole core hole. Its electron leaves the cell, the valence electrons relax, and the atoms and the other core electrons are held. The hole has no spin, and there is no spin–orbit coupling. Such an energy holds a constant of the PAW file, so only its shift is given, from a reference in the same supercell. Our own code aligns each cell with the perfect one by its far atoms' core levels, and takes out the potential of a charged defect's images, as Kumagai and Oba's point charges (Phys. Rev. B 89, 195205) in the crystal's calculated static permittivity. Bader charges are from critic2, with the smooth valence density summed in the whole density's basins, so they can differ from all-electron ones. The warm-ups start from neutral atoms' density, which in a charged cell draws a harmless warning from VASP's mixer (BRMIX).", "definitions": "A positive shift is to a higher binding energy. It's that between two peaks of one sample, with one Fermi level, in the limit of few defects. A defect that moves the Fermi level also moves all the peaks together, which isn't counted. A charged defect's own potential is counted, with no screening by free carriers or by a nearby defect of the other sign. The initial-state part is from the Kohn–Sham core level in the ground state, and the screening part is the rest, which is negative where the electrons screen the hole better than at the reference. The final state is the one that an SCF with a closed shell reached, and there are no satellites, widths or intensities. Few atoms lie beside a dilute defect, so a shift doesn't show that its peak could be seen. A small v is a vacancy.", "lab_check": "This method missed its lab check, whose mark was a mean miss of 25%. On 36 shifts of a host's atom with one or two known bonds changed, r²SCAN's mean miss was 0.63 eV, or 56% of the measured shifts' mean size (59% in HSE06 and 52% in PBEsol). Of the 34 that were measured at 0.3 eV or more, it gave 33 the right sign and 1 almost no shift, but it gave the smaller shift of Si–H in silicon the wrong sign. All are lines of O, C, Si, Ge or As, so no metal's line was checked, and none was measured at a lone defect in a bulk crystal. They are of the same bond at a surface, at an interface or in a film, where its strain, screening and charge differ. Our shift was too large in 13 of the 14 where our defect was charged (mostly O–H), and too small in 15 of the 22 where it was neutral. On 6 shifts between two forms of a guest, mostly in heavily doped or implanted samples, r²SCAN's mean miss was 2.55 eV (89%), with every sign right. Most of that miss is from two shifts in SiO₂ between forms of opposite charge, which it made about 2.5 times too large.", "known_error": "In our tests in r²SCAN, a cell about twice as large moved 35 shifts at 16 charged defects by a mean 0.02 eV (1.5% of their mean size) and at most 0.08, and 12 shifts at 6 neutral ones by a mean 0.04 eV (6%) and at most 0.15, at a deep defect in silicon. A cutoff of 600 eV with harder PAW files for the light elements moved 20 shifts by a mean 0.01 eV (0.7%). Like atoms' core levels in the perfect cells differ by up to 0.04 eV, and mostly by under 0.01, so a shift of under 0.1 eV means little. Searching 61 defects again, with three times the random moves, found a lower state at 7 of their 183 stable charges (4%).", "notes": ["In our tests on a few gas molecules, the frozen core of this PAW file for Al put two Al 2p shifts a mean 0.15 eV (12%) off all-electron ΔSCF's in PySCF.", "In our tests on a few gas molecules, the frozen core of this PAW file for Si made Si 2p shifts about 10% larger than all-electron ΔSCF's in PySCF with bonds to F or Cl, and about 20% with bonds to O."], "lines": [{"line": "Al 2p", "atom": "Al1", "which": "the defect's own Al", "neighbours_in_r²SCAN": "4 C at 1.92 to 2.25 Å and 4 Si at 2.47 to 2.57 Å", "Bader_charge_in_r²SCAN_e": 2.27, "against": "the line of Al_Si(-1) in the same crystal", "note": "With the hole the lowest empty level lies only 0.15 eV in PBEsol above the highest filled one, at this k-point. So some charge may have fallen towards that hole, or another final state may lie close by, and this shift is less sure.", "shift_eV": {"r²SCAN": 1.68, "HSE06": 1.77, "PBEsol": 1.58}, "agreement_between_methods": "The three methods agree on the sign. They span 0.19 eV, or 11% of their mean size.", "parts_in_r²SCAN_eV": {"initial_state": 1.77, "screening": -0.09}, "alignment_and_images_included_in_r²SCAN_eV": 0.72, "reference_sites_in_r²SCAN": [{"neighbours": "4 C at 1.97 to 1.98 Å", "Bader_charge_e": 2.29}]}, {"line": "Si 2p", "atom": "Si2", "which": "part of the defect itself, on no site of Si's own or sharing one", "neighbours_in_r²SCAN": "3 Si at 2.19 to 2.20 Å and 1 Al at 2.47 Å", "Bader_charge_in_r²SCAN_e": -1.21, "against": "the mean line of Si's sites in the perfect crystal", "no_value": {"r²SCAN": "With the core hole, the far atoms feel about half of the usual charge or less, by a rough test of ours. So unless a filled defect level is only polarised, the valence band may have given the defect much of an electron, leaving a hole spread over the cell, whose energy this cell can't give."}}, {"line": "C 1s", "atom": "C4", "which": "the C whose bonds the defect changes most, or one of several such, which is on or near a site of its own, 1.9 Å from the nearest part of the defect", "neighbours_in_r²SCAN": "3 Si at 1.86 to 1.92 Å and 1 Al at 1.92 Å", "Bader_charge_in_r²SCAN_e": -2.69, "against": "the line of C on the same kind of site in the perfect crystal", "shift_eV": {"r²SCAN": 0.05, "HSE06": 0.09, "PBEsol": 0.06}, "shift_from_the_mean_line_of_all_its_sites_eV": {"r²SCAN": 0.03, "HSE06": 0.06, "PBEsol": 0.03}, "agreement_between_methods": "The three methods agree that it's within 0.1 eV of zero. They span 0.04 eV.", "parts_in_r²SCAN_eV": {"initial_state": 0.4, "screening": -0.35}, "alignment_and_images_included_in_r²SCAN_eV": 0.36, "reference_sites_in_r²SCAN": [{"is_this_atom's": true, "share": 0.5, "neighbours": "4 Si at 1.88 to 1.90 Å", "Bader_charge_e": -2.73, "shift_from_the_mean_eV": -0.03}, {"share": 0.5, "neighbours": "4 Si at 1.89 Å", "Bader_charge_e": -2.73, "shift_from_the_mean_eV": 0.03}]}], "structure_in_r²SCAN": {"shape": "One Al lies 0.79 Å from a 4-fold site of Si, with 4 C at 1.92 to 2.25 Å and 4 Si at 2.47 to 2.57 Å. One Si lies on a 4-fold site of C, with 3 Si at 2.19 to 2.20 Å and 1 Al at 2.47 Å. Those two atoms are 2.47 Å apart. The site of Si that holds Al is of kind 1 of 2, which has 4 C at 1.88 to 1.89 Å in the perfect crystal. The site of C that holds Si is of kind 2 of 2, which has 4 Si at 1.89 Å in the perfect crystal.", "largest_force_eV_per_Å": 0.02, "triplet_above_the_closed_shell_at_this_structure_and_k_point_eV": 0.55, "nearest_and_most_shifted_atoms": {"columns": "atom, x, y and z (Å from the defect's middle), Bader charge (e), and initial-state shift (eV; Al 2p, C 1s and Si 2p) from its own site in the perfect crystal, or for one of the defect's own atoms from its reference", "rows": ["Al1 0.008 -0.004 -1.237 +2.27 +1.77", "Si2 -0.008 0.004 1.237 -1.21 -0.50", "C3 -0.001 -1.916 -1.082 -2.71 +0.31", "C4 -1.651 0.949 -1.068 -2.69 +0.40", "C5 1.664 0.958 -1.079 -2.70 +0.35", "Si6 0.001 2.024 2.086 +2.50 -0.06", "Si7 1.752 -1.005 2.078 +2.49 -0.03", "Si8 -1.760 -1.015 2.084 +2.49 -0.02", "C9 0.002 0.000 -3.489 -2.78 +1.14", "Si10 -0.001 -1.877 -2.991 +2.71 +0.63", "Si11 1.627 0.940 -2.992 +2.71 +0.65", "Si12 -1.621 0.932 -2.987 +2.71 +0.67", "C13 -1.586 2.739 1.441 -2.74 +0.24", "C14 1.579 -2.738 1.436 -2.74 +0.25", "C15 -3.178 0.001 1.440 -2.74 +0.29", "C16 -1.587 -2.749 1.437 -2.74 +0.28", "C17 1.554 -0.894 3.962 -2.69 +0.58", "C18 -1.561 -0.900 3.966 -2.69 +0.57", "C19 -0.001 1.800 3.968 -2.69 +0.55", "Si20 0.001 0.003 -5.456 +2.71 +0.66"]}, "references": {"Al_Si(-1)": "One Al lies on a 4-fold site of Si, with 4 C at 1.97 to 1.98 Å. The site of Si that holds Al is of kind 2 of 2, which has 4 C at 1.89 to 1.90 Å in the perfect crystal."}, "primitive_cell_Å": ["3.0779 0.0000 0.0000", "-1.5390 2.6655 0.0000", "0.0000 0.0000 10.0772"], "supercell_matrix": [[0, 4, 0], [2, -1, -1], [-5, -2, 0]], "nearest_image_Å": 12.3}, "run_times": ["r²SCAN relaxation in VASP, with core levels and a triplet's single point, 2 runs (160 atoms): 237 to 842 s each on 16 vCPUs (Intel Xeon).", "r²SCAN relaxation of the perfect cell in VASP, with core levels and Bader charges (160 atoms): 369 s on 16 vCPUs (AMD EPYC).", "r²SCAN single point in VASP, and its Bader charges in critic2, 3 runs (160 atoms): 152 to 369 s each on 16 vCPUs (AMD EPYC).", "r²SCAN single points without a core hole and with each, in VASP, from a semilocal warm-up, 4 runs (160 atoms): 347 to 752 s each on 16 vCPUs (AMD EPYC, Intel Xeon).", "HSE06 single point without a core hole, in VASP, from a semilocal warm-up, 3 runs (160 atoms): 651 to 800 s each on 16 vCPUs (AMD EPYC, Intel Xeon).", "HSE06 single point with a core hole, in VASP, from a semilocal warm-up, 5 runs (160 atoms): 490 to 755 s each on 16 vCPUs (AMD EPYC, Intel Xeon).", "PBEsol single points without a core hole and with each, in VASP, from a semilocal warm-up, 3 runs (160 atoms): 165 to 376 s each on 16 vCPUs (AMD EPYC, Intel Xeon).", "PBEsol single point without a core hole, in VASP, from a semilocal warm-up (160 atoms): 72 s on 16 vCPUs (AMD EPYC)."]}